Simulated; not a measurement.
{"formula": "Ba2Co2P2N", "space_group": "C2/m", "property": "altermagnetism and spin splitting", "method": {"name": "r²SCAN", "program": "dft", "known_error": "Its classing of a given order agreed with a second analysis for all 137 antiferromagnets in our tests, so it is as sure as the calculated order and structure."}, "notes": ["The remaining notes are on the crystal's structure and ground state.", "r²SCAN can give a metal moments that are too large, or that the real one lacks, and can choose the wrong order.", "r²SCAN puts the magnetic metals Cr, Fe and Co too low in energy beside many of their compounds, so this crystal's energy above the hull may be too high."], "values": {"is_altermagnet": false, "largest_spin_moment_within_a_sphere_μB": 1.17}, "structure": {"cell": {"a": 11.171, "b": 3.903, "c": 7.383, "beta": 122.45}, "sites": [["Ba", "4i", 0.4429, 0, 0.6838], ["Co", "4i", 0.1769, 0, 0.055], ["P", "4i", 0.2048, 0, 0.7778], ["N", "2a", 0, 0, 0]], "relaxed_in": "r²SCAN", "starting_structure": "a calculated one from the Alexandria database"}, "ground_state": {"method": "r²SCAN", "program": "dft", "energy_above_hull_meV_per_atom": 109, "magnetic_order": "antiferromagnetic"}, "notes_on_the_results": {"notes": ["In the calculated order, spins are parallel out to 2.93 Å, and opposed in all of the Co–Co pairs at 3.58 Å and in none at 3.90 Å. The real crystal's pattern can be another.", "It isn't an altermagnet, since a translation takes one spin's atoms to the other's, which makes the two spins' bands the same at every k-point. None of the orders that were searched is one."]}}